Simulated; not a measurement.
{"formula": "MnSb2Se4", "space_group": "C2/m", "property": "Bader charges", "method": {"name": "r²SCAN+rVV10, with Bader's analysis of the density", "program": "our DFT code", "known_error": "In our tests on over 100 crystals, our DFT code's and VASP's mean charges of an element differed by 0.01 e in the median, and by about 0.3 e at most, in perchlorates, where our DFT code's match a calculation with all the electrons."}, "notes": ["Sites are numbered by element in the order of the structure's list, and are given only where an element's atoms differ by 0.05 e or more.", "A Bader charge is not an oxidation state: in a salt it's usually smaller, and in an alloy it also counts how the atoms share the space.", "Our own script averages the atoms' charges, and gives any maximum of the density on a bond between two like atoms of a non-metal or metalloid to those atoms.", "The values leave out spin–orbit coupling.", "The remaining notes are on the crystal's structure and ground state.", "A non-collinear magnetic order, of which none was calculated, may be lower.", "Without a U, the gap in r²SCAN+rVV10 of a compound with moments on an open d shell can be several times too narrow.", "r²SCAN+rVV10 can choose the wrong magnetic order, or give one to a crystal that really has none."], "structure": {"cell": {"a": 13.204, "b": 3.967, "c": 15.419, "beta": 115.08}, "sites": [["Mn", "2a", 0, 0, 0], ["Mn", "2c", 0, 0, 0.5], ["Sb", "4i", 0.2314, 0, 0.3757], ["Sb", "4i", 0.3565, 0, 0.132], ["Se", "4i", 0.0124, 0, 0.1731], ["Se", "4i", 0.1653, 0, 0.6775], ["Se", "4i", 0.3419, 0, 0.9571], ["Se", "4i", 0.3952, 0, 0.5505]], "relaxed_in": "r²SCAN+rVV10", "starting_structure": "a calculated one from the Materials Project"}, "values": {"mean_charges_e": {"Mn": 1.17, "Sb": 1.02, "Se": -0.8}, "charges_of_unlike_sites_e": {"Se1": -0.76, "Se2": -0.77, "Se3": -0.82, "Se4": -0.85}, "mean_basin_volumes_Å3": {"Mn": 12.5, "Sb": 23.9, "Se": 30.6}}, "ground_state": {"method": "r²SCAN+rVV10", "program": "our DFT code", "energy_above_hull_meV_per_atom": 0, "magnetic_order": "antiferromagnetic"}, "run_times": {"this_property": ["Our DFT code, r²SCAN+rVV10 single point with Bader charges (28 atoms, 60 k-points, spin-polarised): 96 s on 16 vCPUs (AMD EPYC)."]}}